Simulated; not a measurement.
{"formula": "PbSe2", "space_group": "I4/mcm", "property": "quasiparticle band gap", "method": {"name": "G₀W₀ from HSE06, without phonons or spin–orbit coupling", "program": "dft", "known_error": "We have no test from so narrow a gap in HSE06, and in our tests on nine simple compounds of Tl, Pb or Bi, G₀W₀ from r²SCAN was 0.7 eV too wide on average without spin–orbit coupling."}, "notes": ["Spin–orbit coupling on Pb can narrow the gap by tenths of an eV or more where its p or d states form a band edge, above all a degenerate one.", "The DFT code gives the quasiparticle levels, and our own scripts extrapolate them in plane waves and k-points and interpolate them onto a denser mesh of k-points.", "Coordinates of k are in the reciprocal axes of the conventional cell."], "caution": "Some of these results are doubtful; see the notes after them.", "structure": {"cell": {"a": 6.445, "c": 7.728}, "sites": [["Pb", "4a", 0, 0, 0.25], ["Se", "8h", 0.1303, 0.6303, 0]], "relaxed_in": "r²SCAN+rVV10", "starting_structure": "a calculated one from the Materials Project"}, "values": {"band_gap_eV": 0.34, "gap_type": "indirect", "valence_top_at": "zone-boundary point k = (0, 0, 1)", "conduction_bottom_at": "near k = (0.77, 0.23, 0)", "least_direct_gap_eV": 0.9, "least_direct_gap_at": "near k = (0.8, 0.2, 0)", "numerical_error_eV": 0.08, "quasiparticle_weight_at_valence_top": 0.77, "quasiparticle_weight_at_conduction_bottom": 0.79, "gap_between_the_same_states_in_HSE06_eV": 0.14, "gap_between_the_same_states_with_bare_exchange_eV": 4.1, "band_gap_with_spin_orbit_eV": null}, "ground_state": {"method": "r²SCAN+rVV10", "program": "dft", "energy_above_hull_meV_per_atom": 30, "band_gap_eV": 0.0, "band_gap_with_spin_orbit_eV": 0.0, "magnetic_order": "none"}, "notes_on_the_results": {"notes": ["On 64 k-points, with the screening and the empty bands cut off at 100 eV, G₀W₀'s gap is an unconverged 0.21 eV. Extrapolating the mesh, from 32 and 64 points, changes that by −0.05 eV. Extrapolating the basis, by runs with harder PAW files and cutoffs of up to 260 eV on a coarser mesh, and by a remainder that is fitted to higher cutoffs in small cells, changes it by +0.17 eV. An edge lies between the mesh's points, where the correction is interpolated. The numerical error is about ±0.08 eV, mostly from the basis.", "A gap as narrow as HSE06's screens too strongly, and one step of GW from it is unreliable.", "The gap with spin–orbit coupling isn't given. The coupling's effect is taken from r²SCAN's band edges, and without a hybrid the crystal has hardly any gap.", "The remaining notes are on the crystal's structure and ground state.", "The ground state's bands, in r²SCAN+rVV10, touch or overlap only slightly, and that functional can close a real gap."]}, "run_times": {"this_property": ["G₀W₀@HSE06 quasiparticle energies with their ground state, 2 runs (6 atoms, 410 bands, 100 eV screening cutoff): 52 s (4 k-points) and 65 s (32 k-points) on 4 vCPUs (AMD EPYC).", "G₀W₀@HSE06 quasiparticle energies with their ground state, 4 runs (6 atoms): from 28 s (4×4×4 k-mesh, 410 bands, 100 eV screening cutoff) to 57 s (4 k-points, 1,582 bands, 260 eV screening cutoff) on 16 vCPUs (AMD EPYC), summing to 2.8 min.", "r²SCAN+rVV10 single point with band energies (6 atoms, 128 k-points, bands at 10 k-points): 8 s on 4 vCPUs (AMD EPYC).", "r²SCAN single point, 3 runs (6 atoms): from 5 s (75 k-points) to 10 s (576 k-points) on 4 vCPUs (AMD EPYC), summing to 21 s.", "r²SCAN single point with band energies, 3 runs (6 atoms, 128 k-points): from 8 s (bands at 28 k-points) to 11 s (bands at 95 k-points) on 4 vCPUs (AMD EPYC), summing to 27 s.", "r²SCAN single point with band energies (6 atoms, 128 k-points, bands at 427 k-points): 12 s on 16 vCPUs (AMD EPYC).", "Together these used 60 vCPU-minutes."]}}